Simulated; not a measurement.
{"formula": "HfRh6SiP3", "space_group": "P-6", "property": "orbital make-up of the electronic states", "method": {"name": "r²SCAN, with Löwdin's projections of the states", "program": "our DFT code", "known_error": "In our tests on 61 crystals, our DFT code and VASP agreed within 0.05 eV on a centre and 1 point on a share nine times in ten, but another choice of orbitals often changes a share by 10 to 60% of itself, and typically moves a centre by 0.1 eV, or by 0.3 for an early metal's d and 0.7 for a metal's p."}, "notes": ["Our DFT code projects the states on free atoms' orbitals, made orthogonal by Löwdin's method, and our own script averages over energy, so counts and shares are approximate.", "A shell's centre is the mean energy of the middle 80% of its filled states, over all its element's atoms, and its marks are the means around their 10% and 90% points. Its count includes its share of the bonds, so a formally empty shell has one too.", "Energies are from the Fermi level, and states are counted down to −12 eV, or −17 for Hf 5d, Si 3p and P 3p. A shell may have gaps between its marks, so its centre is a mean and needn't be a level. Weight in a distant band can pull a mark far out, and the centre too.", "Densities of states are of both spins, and are converged to about 5%, except beside narrow peaks and in dips. Those at the Fermi level are averaged over about 0.1 eV, so beside a steep edge they take in its tail.", "The rest of the states lies in shells that aren't named, such as most elements' outer s, or in no orbital, as between the atoms. Most metals' empty p shells aren't projected on, so their neighbours' counts and shares take in part of that weight.", "These states are calculated without spin–orbit coupling, which would split Hf 5d."], "structure": {"cell": {"a": 6.969, "c": 3.685}, "sites": [["Hf", "1a", 0, 0, 0], ["Rh", "3j", 0.4907, 0.0696, 0], ["Rh", "3k", 0.1695, 0.7846, 0.5], ["Si", "1c", "1/3", "2/3", 0], ["P", "3k", 0.367, 0.1709, 0.5]], "relaxed_in": "r²SCAN", "starting_structure": "a calculated one, made by putting other elements into a structure from the Materials Project or the Crystallography Open Database and relaxing it with the learned potential PET-OMat"}, "values": {"filled_shells": {"Hf 5d": {"electrons_per_atom": 2.9, "centre_eV": -3.6, "lower_mark_eV": -8.8, "upper_mark_eV": -0.8}, "Rh 4d": {"electrons_per_atom": 8.2, "centre_eV": -3.43, "lower_mark_eV": -6.1, "upper_mark_eV": -1.3}, "Si 3p": {"electrons_per_atom": 2.7, "centre_eV": -4.86, "lower_mark_eV": -6.8, "upper_mark_eV": -1.7}, "P 3p": {"electrons_per_atom": 3.4, "centre_eV": -5.46, "lower_mark_eV": -7.4, "upper_mark_eV": -1.8}}, "states_at_the_fermi_level_per_eV_per_atom": 0.3, "mean_states_per_eV_per_atom_in_ranges_from_the_fermi_level": {"−1.5 to 0 eV": 0.47, "−0.3 to 0 eV": 0.4, "0 to 0.3 eV": 0.48, "0 to 1.5 eV": 0.5}, "shares_at_the_fermi_level_percent": {"Rh 4d": 65, "Hf 5d": 12, "P 3p": 11, "Si 3p": 6, "the rest": 6}, "states_at_the_fermi_level_per_eV_per_atom_of_its_element": {"Hf 5d": 0.39, "Rh 4d": 0.36, "Si 3p": 0.18, "P 3p": 0.12}}, "ground_state": {"method": "r²SCAN", "program": "our DFT code", "energy_above_hull_meV_per_atom": 53, "magnetic_order": "none"}, "notes_on_the_results": {"notes": ["Within 1.5 eV of the Fermi level the density of states, per eV and atom and averaged over about 0.1 eV, is highest (0.83) at +1.30 eV. Within 1.5 eV of the Fermi level it is lowest (0.28) at −0.75 eV."]}, "run_times": {"this_property": ["Our DFT code, r²SCAN single point with density of states (11 atoms, 360 k-points, 2,178-point k-mesh for the density of states): 32 s on 16 vCPUs (AMD EPYC)."]}}